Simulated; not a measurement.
{"formula": "ZnInPS", "space_group": "R3m", "property": "large polarons", "method": {"name": "r²SCAN, by Fröhlich's model and Feynman's solution of it, from the band masses, the Born charges and the vibrations at Γ", "program": "dft", "known_error": "In our tests on six simple semiconductors and halides, the electrons' coupling lay within 20% of the value that follows from measurements in five (listed by Devreese, arXiv:cond-mat/0004497) and was half of it in CuCl (whose measured phonon we took from memory), and holes, edges of d or f bands and compounds of Pb, Bi or Po weren't tested."}, "notes": ["Spin–orbit coupling is left out. Where an edge is made of the levels of In, other than s levels, it can change that carrier's mass severalfold, and the other values change with the mass.", "Masses are in electron masses, at the polar phonons' energy from each band edge, and α is the Fröhlich coupling. The model leaves out short-range forces, which can trap a carrier whatever its α.", "The remaining notes are on the crystal's structure and ground state.", "The gap in r²SCAN is typically 20 to 30% too narrow, by our tests."], "caution": "Some of these results are doubtful; see the notes after them.", "values": {"electron_frohlich_coupling": 0.347, "electron_polaron_binding_meV": 13, "electron_polaron_mass_m_e": 0.16, "hole_frohlich_coupling": 0.625, "hole_polaron_binding_meV": 24, "hole_polaron_mass_m_e": 0.55, "mean_longitudinal_polar_phonon_meV": 38}, "structure": {"cell": {"a": 4.033, "c": 19.538}, "sites": [["Zn", "3a", 0, 0, 0], ["In", "3a", 0, 0, 0.4977], ["P", "3a", 0, 0, 0.1196], ["S", "3a", 0, 0, 0.6279]], "relaxed_in": "r²SCAN", "starting_structure": "a calculated one from the Alexandria database"}, "ground_state": {"method": "r²SCAN", "program": "dft", "energy_above_hull_meV_per_atom": 67, "magnetic_order": "none"}, "notes_on_the_results": {"notes": ["ε∞ is 7.30 and ε₀ is 11.1, and 1/ε∞ − 1/ε₀, as a mean over directions, is 0.0468. The longitudinal polar modes that screen most lie between 28 and 45 meV.", "Electrons, at Γ: the conductivity mass is 0.15, and α uses ⟨√m⟩² = 0.15. Summed over the polar modes, α is 0.35, and with a mean phonon of 38 meV the length √(ħ/2mω) is 25.9 Å. The polaron is bound by 13.1 meV, and its mass is 0.16.", "Holes, at Γ: the conductivity mass is 0.49, and α uses ⟨√m⟩² = 0.50, over 2 bands. Summed over the polar modes, α is 0.62, and with a mean phonon of 38 meV the length √(ħ/2mω) is 14.1 Å. The polaron is bound by 24.0 meV, and its mass is 0.55. With the band's anisotropy, the coupling is taken to add to the polaron's mass as α = 0.72 would in a round band. By direction and band, the masses run from about 0.10 to 3.9 or more, so one mass stands for them only roughly.", "With so narrow a calculated gap, ε∞ and a light band's mass can be far off, and the polarons' values with them."]}, "run_times": {"this_property": ["r²SCAN DFPT Γ-point phonons, permittivity and Born charges with their ground state (4 atoms, 256 k-points, 864-point k-mesh for the density and further k-points of its own for the field's response): 21 s on 16 vCPUs (AMD EPYC).", "r²SCAN single point with band energies (4 atoms, 108 k-points, bands at 56 k-points): 6 s on 4 vCPUs (AMD EPYC).", "Together these used 6.0 vCPU-minutes."]}}